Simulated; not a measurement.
{"formula": "CaF2", "space_group": "Fm-3m", "property": "the optical frequencies, with the atoms that move in each", "method": {"name": "lattice dynamics at Γ, starting from the crystal as relaxed in revPBE+D3", "program": "our DFT code", "run_in": "revPBE+D3", "as_run": ["Our DFT code calculated the vibrations at Γ by perturbation theory in revPBE+D3, for the relaxed crystal."], "in_general": "The harmonic frequencies at the zone centre of the primitive cell are calculated in the ground state's own method and magnetic order, for a metal or an insulator. They leave out the longitudinal shift, anharmonicity and the rest of the zone, so they can't show that a crystal is stable. Against 15 or more crystals' measurements, r²SCAN's and HSE06's highest frequency was typically 2 or 3% off, more if soft. Our DFT code gives the force constants, or VASP the forces on displaced atoms, from which our own scripts take them. The scripts impose the crystal's symmetry and the acoustic sum rule, and find the modes."}, "notes": ["Our DFT code calculated the vibrations at Γ by perturbation theory in revPBE+D3, for the relaxed crystal."], "structure": {"cell": {"a": 5.505}, "sites": [["Ca", "4a", 0, 0, 0], ["F", "8c", 0.25, 0.25, 0.25]], "relaxed_in": "revPBE+D3", "starting_structure": "a measured one from the Crystallography Open Database"}, "values": {"lowest_optical_vibration_at_Γ_in_cm⁻¹": 233, "highest_vibration_at_Γ_without_the_longitudinal_shift_in_cm⁻¹": 312}, "notes_on_the_results": {"notes": ["Optical vibrations at Γ in cm⁻¹, each with the element that has the largest share of its kinetic energy: 233 (×3, 51% F), 312 (×3, 100% F). In a polar crystal these are the transverse frequencies.", "Each element's frequency in cm⁻¹, if one of its atoms moved in every primitive cell, all in step, with the other atoms held, as a root mean square over sites and directions: Ca 163 and F 251. That leaves out the forces between an atom and its own copies, the nearest 3.9 Å away, so an atom that moved alone could be far faster. The root mean square of all the frequencies at Γ, with the three acoustic ones as zero, is 225 cm⁻¹."]}, "run_times": {"this_calculation": ["Our DFT code, revPBE+D3 DFPT Γ-point phonons with their ground state (3 atoms, 6×6×6 k-mesh): 12 s on 4 vCPUs (Intel Xeon)."]}}